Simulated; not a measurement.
{"formula": "VSb3Se8", "space_group": "R-3m", "property": "shifts of the vibrations at Γ with pressure", "method": {"name": "harmonic modes at Γ, from force constants by displacements in r²SCAN+rVV10, in cells with 2% less and more volume, with the shape and atoms relaxed, in the same magnetic order", "program": "The DFT code, with our own scripts for the modes and their slopes", "known_error": "In our only test on a metal, Sb, the slope was nearly twice the measured one, while in 14 insulators without moments, half of 62 measured slopes, all under 10 cm⁻¹ per GPa, were met within 0.4."}, "notes": ["A Grüneisen parameter is −d ln ν/d ln V, and a slope is that times the frequency over the bulk modulus, both at zero pressure and 0 K.", "In our tests, two codes' Grüneisen parameters differed by up to 0.15 for lines above 170 cm⁻¹, and mostly by up to 0.4 for those from 90 to 150, and none under 90 was compared. For a line near 90 cm⁻¹ that pressure softens fast, they were −5.9 and −4.4.", "In our tests on 20 non-magnetic metals in r²SCAN, 1.5 times the k-points along each axis changed the highest line's Grüneisen parameter by 3% or less in 18, and by 10 and 14% in the other two.", "The k-points can move a metal's low modes far: in our tests a denser mesh raised one by half in one metal, and made a large imaginary one real in another.", "The values leave out spin–orbit coupling.", "The remaining notes are on the crystal's structure and ground state.", "Without a U, r²SCAN+rVV10 can turn an insulating sulfide or selenide with moments into a metal, as r²SCAN did GaV₄S₈ in our tests, though most such metals had no gap in HSE06 either.", "r²SCAN+rVV10 can give a metal moments that are too large, or that the real one lacks, and can choose the wrong order."], "caution": "Some of these results are doubtful; see the notes after them.", "values": {"highest_mode_slope_cm-1_per_GPa": 2.3, "highest_mode_gruneisen_parameter": 0.23, "least_gruneisen_parameter_of_modes_from_50_cm-1": -0.6, "modes": [{"frequency_cm-1": 54, "symmetry": "Eu", "allowed_in": "infrared", "gruneisen_parameter": -0.6, "slope_cm-1_per_GPa": -1.3, "kinetic_energy_and_motion": "Sb 59%, Se 41%"}, {"frequency_cm-1": 76, "symmetry": "A1u", "allowed_in": "neither Raman nor infrared", "gruneisen_parameter": 0.0, "slope_cm-1_per_GPa": 0.1, "kinetic_energy_and_motion": "Sb 65%, Se 35%"}, {"frequency_cm-1": 78, "symmetry": "A2u", "allowed_in": "infrared", "gruneisen_parameter": 0.1, "slope_cm-1_per_GPa": 0.2, "kinetic_energy_and_motion": "Se 71%, V 18%"}, {"frequency_cm-1": 82, "symmetry": "Eu", "allowed_in": "infrared", "gruneisen_parameter": 0.1, "slope_cm-1_per_GPa": 0.4, "kinetic_energy_and_motion": "Se 57%, Sb 39%"}, {"frequency_cm-1": 121, "symmetry": "Eu", "allowed_in": "infrared", "gruneisen_parameter": 0.9, "slope_cm-1_per_GPa": 4.3, "kinetic_energy_and_motion": "Se 56%, Sb 44%; stretches Sb–Se"}, {"frequency_cm-1": 124, "symmetry": "A2u", "allowed_in": "infrared", "gruneisen_parameter": 0.3, "slope_cm-1_per_GPa": 1.4, "kinetic_energy_and_motion": "Se 76%, Sb 23%"}, {"frequency_cm-1": 129, "symmetry": "Eg", "allowed_in": "Raman", "gruneisen_parameter": 0.7, "slope_cm-1_per_GPa": 3.2, "kinetic_energy_and_motion": "Se 100%"}, {"frequency_cm-1": 134, "symmetry": "Eu", "allowed_in": "infrared", "gruneisen_parameter": 0.3, "slope_cm-1_per_GPa": 1.7, "kinetic_energy_and_motion": "Se 57%, Sb 42%"}, {"frequency_cm-1": 135, "symmetry": "Eg", "allowed_in": "Raman", "gruneisen_parameter": 0.3, "slope_cm-1_per_GPa": 1.5, "kinetic_energy_and_motion": "Se 100%"}, {"frequency_cm-1": 136, "symmetry": "A2g", "allowed_in": "neither Raman nor infrared", "gruneisen_parameter": 0.1, "slope_cm-1_per_GPa": 0.7, "kinetic_energy_and_motion": "Se 100%"}, {"frequency_cm-1": 149, "symmetry": "A1u", "allowed_in": "neither Raman nor infrared", "gruneisen_parameter": 0.8, "slope_cm-1_per_GPa": 4.3, "kinetic_energy_and_motion": "Se 65%, Sb 35%; stretches Sb–Se"}, {"frequency_cm-1": 150, "symmetry": "Eg", "allowed_in": "Raman", "gruneisen_parameter": 0.3, "slope_cm-1_per_GPa": 2.0, "kinetic_energy_and_motion": "Se 100%"}, {"frequency_cm-1": 151, "symmetry": "A1g", "allowed_in": "Raman", "gruneisen_parameter": 0.6, "slope_cm-1_per_GPa": 3.3, "kinetic_energy_and_motion": "Se 100%"}, {"frequency_cm-1": 162, "symmetry": "Eu", "allowed_in": "infrared", "gruneisen_parameter": 0.6, "slope_cm-1_per_GPa": 3.6, "kinetic_energy_and_motion": "Se 70%, Sb 29%; stretches Sb–Se"}, {"frequency_cm-1": 164, "symmetry": "A1g", "allowed_in": "Raman", "gruneisen_parameter": 0.5, "slope_cm-1_per_GPa": 3.1, "kinetic_energy_and_motion": "Se 100%"}, {"frequency_cm-1": 166, "symmetry": "Eg", "allowed_in": "Raman", "gruneisen_parameter": 0.5, "slope_cm-1_per_GPa": 3.1, "kinetic_energy_and_motion": "Se 100%"}, {"frequency_cm-1": 179, "symmetry": "Eu", "allowed_in": "infrared", "gruneisen_parameter": 0.51, "slope_cm-1_per_GPa": 3.5, "kinetic_energy_and_motion": "Se 45%, V 33%, Sb 22%; stretches Sb–Se"}, {"frequency_cm-1": 181, "symmetry": "A1g", "allowed_in": "Raman", "gruneisen_parameter": 0.37, "slope_cm-1_per_GPa": 2.5, "kinetic_energy_and_motion": "Se 100%"}, {"frequency_cm-1": 186, "symmetry": "A2u", "allowed_in": "infrared", "gruneisen_parameter": 0.53, "slope_cm-1_per_GPa": 3.7, "kinetic_energy_and_motion": "Sb 53%, Se 31%, V 17%; stretches Sb–Se"}, {"frequency_cm-1": 227, "symmetry": "A2u", "allowed_in": "infrared", "gruneisen_parameter": 0.28, "slope_cm-1_per_GPa": 2.4, "kinetic_energy_and_motion": "Sb 60%, Se 32%; stretches Sb–Se"}, {"frequency_cm-1": 254, "symmetry": "Eu", "allowed_in": "infrared", "gruneisen_parameter": 0.28, "slope_cm-1_per_GPa": 2.7, "kinetic_energy_and_motion": "V 55%, Sb 31%; stretches V–Se"}, {"frequency_cm-1": 273, "symmetry": "A2u", "allowed_in": "infrared", "gruneisen_parameter": 0.23, "slope_cm-1_per_GPa": 2.3, "kinetic_energy_and_motion": "V 51%, Se 30%, Sb 19%; stretches V–Se"}], "bulk_modulus_GPa": 26, "percent_change_of_axes_for_1_percent_of_volume": {"a": 0.11, "c": 0.77}}, "structure": {"cell": {"a": 7.594, "c": 18.544}, "sites": [["V", "3a", 0, 0, 0], ["Sb", "9e", 0.5, 0, 0], ["Se", "6c", 0, 0, 0.2431], ["Se", "18h", 0.1565, 0.8435, 0.0812]], "relaxed_in": "r²SCAN+rVV10", "starting_structure": "a calculated one from the Alexandria database"}, "ground_state": {"method": "r²SCAN+rVV10", "program": "dft", "energy_above_hull_meV_per_atom": 8, "magnetic_order": "ferromagnetic"}, "notes_on_the_results": {"notes": ["If it's really a metal, free electrons largely hide the infrared lines.", "A separate calculation of its harmonic spectrum, by frozen waves, found no imaginary mode at its own wavevectors."]}, "run_times": {"this_property": ["r²SCAN+rVV10 relaxation in a fixed cell, 5 runs (12 atoms, 7×7×7 k-mesh, spin-polarised): from 30 s (1 step) to 45 s (4 steps) on 16 vCPUs (AMD EPYC), summing to 3.1 min.", "r²SCAN+rVV10 finite-difference Γ-point phonons with their ground state, 3 runs (12 atoms, 7×7×7 k-mesh, spin-polarised): 19 to 25 min each on 16 vCPUs (Intel Xeon), summing to 67 min.", "Together these used 19 vCPU-hours."]}}